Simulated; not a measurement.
{"formula": "Sr4Mn3O10", "space_group": "Cmce", "property": "band gap and magnetic moments under pressure", "method": {"name": "r²SCAN+U (U = 1.7 eV on Mn), from cells of slightly less and more volume with the shape and atoms relaxed, at 0 K", "program": "dft", "known_error": "In our tests of r²SCAN on nine mostly stiff crystals without moments, the gap's dE/d ln V was on average 1.0 eV from the measured one and its dE/dP 7 meV per GPa, though a soft crystal's error per GPa can be many times that, and those tests say nothing of a magnet's slopes."}, "notes": ["The remaining notes are on the crystal's structure and ground state.", "In our tests on oxides, the gap in r²SCAN with a U missed measured ones by 0.5 eV on average, and was about as often too wide as too narrow.", "r²SCAN+U can choose the wrong magnetic order, or give one to a crystal that really has none."], "caution": "Some of these results are doubtful; see the notes after them.", "structure": {"cell": {"a": 5.477, "b": 12.416, "c": 12.588}, "sites": [["Sr", "8f", 0, 0.0319, 0.358], ["Sr", "8f", 0, 0.2389, 0.1144], ["Mn", "4a", 0, 0, 0], ["Mn", "8f", 0, 0.1297, 0.8477], ["O", "8e", 0.25, 0.3825, 0.25], ["O", "8f", 0, 0.0364, 0.1461], ["O", "8f", 0, 0.2258, 0.3457], ["O", "16g", 0.2285, 0.1087, 0.9634]], "relaxed_in": "r²SCAN+U (U = 1.7 eV on Mn)", "starting_structure": "a measured one from the Crystallography Open Database"}, "values": {"gap_slope_with_pressure_meV_per_GPa": 7.0, "gap_slope_with_log_volume_eV": -0.8, "least_direct_gap_slope_with_log_volume_eV": -0.85, "log_moment_slope_with_log_volume": 0.31, "hydrostatic_bulk_modulus_GPa": 115}, "ground_state": {"method": "r²SCAN+U", "program": "dft", "energy_above_hull_meV_per_atom": 4, "band_gap_eV": 2.57, "magnetic_order": "antiferromagnetic"}, "notes_on_the_results": {"notes": ["With 2% less and more volume (steps of 0.02 in ln V), and the shape and atoms relaxed, in the same magnetic order, the pressure changes by +2.41 and −2.18 GPa, which is a bulk modulus of 115 GPa. Each 1% of volume changes a by 0.31%, b by 0.24% and c by 0.46%.", "The r²SCAN+U gap changes by +15 meV when squeezed and by −17 meV when stretched, so dE/d ln V is −0.80 eV and dE/dP is 7.0 meV per GPa.", "The least direct gap changes by +16 meV when squeezed and by −18 meV when stretched, so its dE/d ln V is −0.85 eV and its dE/dP is 7.4 meV per GPa.", "The integral of the spin density's size, which is 0.57 μB per atom, changes by −0.62% when squeezed and by +0.63% when stretched, so d ln m/d ln V is 0.31.", "A slope of under 1 eV in the volume is within the method's error, so even its sign is unsure.", "The remaining notes are on the crystal's structure and ground state.", "In rougher runs, whose k-points may differ, another magnetic order has nearly the lowest one's energy, and a gap in r²SCAN+U that is about 0.5 eV narrower."]}, "run_times": {"this_property": ["r²SCAN+U relaxation in a fixed cell, 6 runs (34 atoms, 120 k-points, spin-polarised): from 69 s (3 steps) to 2.9 min (5 steps) on 16 vCPUs (AMD EPYC), summing to 11 min.", "r²SCAN+U single point with band energies, 3 runs (34 atoms, 120 k-points, spin-polarised): from 55 s (bands at 30 k-points) to 78 s (bands at 29 k-points) on 16 vCPUs (AMD EPYC), summing to 3.2 min.", "Together these used 3.7 vCPU-hours."]}}